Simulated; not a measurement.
{"formula": "TiO2", "space_group": "I4_1/amd", "property": "relaxed structure and ground state", "method": {"name": "r²SCANh", "program": "dft", "in_general": "The crystal is relaxed with density functional theory in a plane-wave PAW code, using r²SCANh, a hybrid of r²SCAN with a tenth of exact exchange, with spin. DFT starts from a learned potential's guess (PET-MAD or PET-OMat) where that lies near the starting structure, and from the starting structure too where the guess goes far. A few collinear magnetic orders are tried wherever a moment survives, and the relaxation keeps the starting symmetry unless such an order lowers it. All this is at 0 K, for perfectly ordered crystals, without zero-point energy, spin–orbit coupling, a Hubbard U or long-range dispersion forces. Here r²SCAN relaxes each crystal first and searches its magnetic orders. r²SCANh then relaxes it again on a coarser k-mesh, and its energy is corrected to the usual mesh by the change that r²SCAN shows between the two. That leaves an error of about 2 meV per atom in an insulator, and up to 20 in a metal. Where both functionals give a crystal no moments and a gap of over 0.15 eV, and r²SCAN shows that the coarser mesh displaces its structure, that is corrected in the same way."}, "values": {"volume_Å3_per_atom": 11.3, "density_g_per_cm3": 3.91, "band_gap_eV": 3.4, "least_direct_gap_eV": 3.74, "magnetic_order": "none"}, "structure": {"origin_choice": 2, "cell": {"a": 3.766, "c": 9.562}, "sites": [["Ti", "4a", 0, 0.75, 0.125], ["O", "8e", 0, 0.25, 0.082]], "relaxed_in": "r²SCANh", "starting_structure": "a measured one from the Crystallography Open Database", "before_relaxation": {"space_group": "I4_1/amd", "origin_choice": 2, "cell": {"a": 3.785, "c": 9.52}, "sites": [["Ti", "4a", 0, 0.75, 0.125], ["O", "8e", 0, 0.25, 0.0852]]}}, "measured": ["Measured at 298 K: a = 3.785 Å and c = 9.520 Å (Rezaee et al., CrystEngComm, 2011; COD 7206075). The relaxed volume is 0.6% smaller. In the measured cell, the relaxed fractional coordinates put every atom within 0.03 Å of its measured place."], "notes_on_the_results": {"notes": ["Relaxed TiO₂: space group I4_1/amd, 6 atoms in the primitive cell, 11.30 Å³ per atom, 3.91 g/cm³", "Neighbours: Ti has 6 O (4 at 1.93 and 2 at 1.98 Å). O has 3 Ti (2 at 1.93 and 1 at 1.98 Å). The shortest Ti–Ti distance is 3.04 Å.", "Formation energy: −3.369 eV per atom, from hcp Ti (space group P6_3/mmc) and O₂ molecules.", "Magnetism: no moments.", "r²SCAN had relaxed the crystal to 11.40 Å³ per atom.", "Band gap (r²SCANh): 3.40 eV, indirect, from a point near k = (0.44, 0.44, 0) to Γ. The least direct gap is 3.74 eV, at a point near k = (0, 0, 0.56). On this structure r²SCAN's gap is 2.56 eV, and its least direct gap is 2.89 eV. Here k is in the reciprocal axes of the conventional cell."]}, "run_times": {"this_calculation": ["r²SCAN single point, 4 runs (6 atoms): from 3 s (75 k-points) to 6 s (576 k-points) on 4 vCPUs, summing to 17 s.", "r²SCAN relaxation (6 atoms, 147 k-points, 7 steps): 5 s on 4 vCPUs (Intel Xeon).", "r²SCANh relaxation (6 atoms, 75 k-points, 5 steps): 32 s on 16 vCPUs (Intel Xeon).", "r²SCAN single point with band energies, 2 runs (6 atoms, 147 k-points): 3 s (bands at 16 k-points) and 4 s (bands at 100 k-points) on 4 vCPUs (AMD EPYC).", "r²SCANh single point with band energies (6 atoms, 147 k-points, bands at 3 k-points): 6 s on 16 vCPUs (AMD EPYC).", "Together these used 12 vCPU-minutes."]}}